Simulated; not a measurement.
{"film": "amorphous In–Ga–Zn oxide (In:Ga:Zn = 2:1:1)", "defect": "an added O₂ molecule", "method": "Plane-wave PAW DFT in our DFT code, at the one k-point (¼, ¼, ¼) and at the film's own fixed lattice. r²SCAN found the structures, with the middle of a smooth cutoff at 330 eV in the searches and then at 540 eV. HSE06, DD-PBE0 and HISS are single points at those structures, at 510 eV. DD-PBE0 has 1/ε∞ = 0.267 of exact exchange, by the film's calculated ε∞, and HISS is a double range-separated hybrid. An even number of electrons was relaxed without spin, and then tested for a lower magnetic state in r²SCAN, but not in the hybrids. \"HSE06, relaxed\" is no single point, but has each structure converged again in HSE06. At each charge DFT relaxed starting structures about the site. Where a first round of those gave a form of the wanted sort, with an even number of electrons, a learned potential proposed more. The lowest form of that sort was taken, which needn't be the lowest in the cell. Where hops were searched, it then settled, step by step, into any lower minimum that it reaches with its charge kept, either over less than 0.2 eV or, if that minimum is no hop away, by a way no higher than its lowest hop. The film wasn't annealed about it. The two added O stay bonded: as a molecule at 0, a superoxide at −1 and a peroxide at −2. Unlike other even forms, the molecule was relaxed with spin, as a triplet, and has to keep at least 1.4 of its spin of 2 on its own atoms. Two separate added O may lie lower, and so may the charge −4, as two oxide ions. The first starts lay within about 3.5 Å of the chosen O, and were followed wherever they relaxed to. No dispersion correction was added, which would lower a molecule's energy in the film. Its turning and rattling are treated as harmonic vibrations, which is crude in a wide void. A formation energy has the Fermi level at the same method's conduction edge, counts O from ½O₂ at rest, and has Kumagai and Oba's correction for a charge's images. A level (q/q′) is the Fermi level at which those charges' lowest forms tie. Unless they say otherwise, levels are counted from the same method's conduction edge in the perfect cell, with its atoms at rest, so a positive one is in the band. The valence edge is that cell's highest filled level, and a level under it means that the holes would rather be in the band. Two charges' forms may lie at different places, and what is calculated from both then includes the energy of that move. A site that has no such form, as one that traps nothing, has no value. Two sites that lead to one form count once. Each quantity is over the sites that have it in all the methods shown, if there are at least four, and a method that lacks over a fifth of its sites isn't shown. Any groups are by the metals about the defect's anion, or for a level or a filling about the O that was taken out.", "film's_making": "The film is modelled by 8 cubic, periodic and stoichiometric cells of 171 atoms, with no surface and no hydrogen of their own. A learned potential cooled each from a melt, at 10 K/ps from 1,900 to 700 K, at no pressure. r²SCAN relaxed the cells to zero pressure, though a cube keeps a shear stress of about 1 GPa, and aged them: it put a vacancy (neutral, and +2) or a proton at each O, or a hydride beside each metal atom, relaxed, undid that and relaxed again, and kept any form that was over 0.04 eV lower with no O–O or metal–metal bond. A wider search can still find lower ones. A sputtered or ALD film isn't made so, and its structure may differ.", "known_errors": {"levels": "At 30 sites of ten such defects in three compositions, r²SCAN's search was repeated with up to twice the starts and other random shakes. Of their 55 forms, 51 kept their energy within 0.05 eV. The other four differed by 0.3 to 0.5 eV (20 to 35% of r²SCAN's mean gap), two each way, so a search can miss a lower form. In cells four times as large, relaxed again in r²SCAN at the lower cutoff and with no new search, 55 formation energies moved by 0.13 eV, and 39 levels by 0.12 (root mean squares; both about 9% of that gap). Those of charged added O, of two holes and of two trapped electrons moved by up to 0.5. At the same structures, 16 r²SCAN levels differed in VASP by 0.04 eV, and 47 formation energies by 0.08 (root mean squares; 3 and 6% of that gap). From each method's conduction edge, 27 two-electron levels of added O, and of N, F or Cl in an O's place, lay on average 0.60 eV higher in r²SCAN than in the RPA with G₀W₀'s edge, and 0.42 higher in HSE06 (20 and 14% of G₀W₀'s gap). DD-PBE0's and HISS's differed from the RPA's by 2 and 4% of it (root mean squares)."}, "lab_check": {"levels": "No energy or level of this defect in an amorphous film was compared with a measurement, so those and their trends with composition are unchecked. We found no sound measured energy of a peroxide of In, Ga or Zn. In crystals, the enthalpies of making Li₂O₂, SrO₂ and BaO₂ from their metals' oxides and O₂ were compared with measured ones, at 298 K and with r²SCAN's harmonic modes. HSE06's were too high by 0.29 eV for each added O (a root mean square; 49% of their size), which misses our bar of 0.2 eV, DD-PBE0's by 49%, HISS's by 41% and r²SCAN's by 27%. HSE06's changes between metals were off by 17% of the measured changes, within our bar of 50%. HSE06's gap of amorphous InGaZnO₄ is 21% under measured ones, and DD-PBE0's and HISS's are 8 to 9% over."}, "density_g/cm³": 6.1, "sites": "8 in 8 cells, each an O that was chosen beside its cell's widest void", "of_which_are_in_a_lower_form_of_their_cell,_to_which_the_defect_led,_and_needn't_be_typical": 1, "of_which_had_their_hops_searched,_and_so_could_settle_lower": 8, "mean_gap_eV": {"r²SCAN": 1.26, "HSE06": 2.34, "DD-PBE0": 3.2, "HISS": 3.27, "HSE06, relaxed": 2.41}, "sites_with_a_form_from_r²SCAN's_search,_by_charge": {"0": 8, "−1": 8, "−2": 8}, "sites_with_both_even_charges,_by_the_stablest_at_the_conduction_edge": {"r²SCAN": {"−2": 7, "−1": 1}, "HSE06": {"−2": 7, "−1": 1}, "DD-PBE0": {"−2": 8}, "HISS": {"−2": 8}, "HSE06, relaxed": {"−2": 7, "−1": 1}}, "the level (0/−2) from the conduction edge, in eV": {"sites": 8, "mean": {"r²SCAN": -0.35, "HSE06": -0.49, "DD-PBE0": -0.86, "HISS": -0.9, "HSE06, relaxed": -0.53}, "standard_deviation": {"r²SCAN": 0.23, "HSE06": 0.27, "DD-PBE0": 0.27, "HISS": 0.31, "HSE06, relaxed": 0.27}, "least": {"r²SCAN": -0.67, "HSE06": -0.83, "DD-PBE0": -1.2, "HISS": -1.28, "HSE06, relaxed": -0.86}, "most": {"r²SCAN": 0.11, "HSE06": 0.05, "DD-PBE0": -0.31, "HISS": -0.29, "HSE06, relaxed": 0.02}}, "the level (0/−1) from the conduction edge, in eV": {"sites": 8, "mean": {"r²SCAN": -0.37, "HSE06": -0.56, "DD-PBE0": -0.93, "HISS": -1.0, "HSE06, relaxed": -0.59}, "standard_deviation": {"r²SCAN": 0.28, "HSE06": 0.3, "DD-PBE0": 0.31, "HISS": 0.34, "HSE06, relaxed": 0.3}, "least": {"r²SCAN": -0.8, "HSE06": -0.93, "DD-PBE0": -1.3, "HISS": -1.34, "HSE06, relaxed": -0.98}, "most": {"r²SCAN": 0.09, "HSE06": -0.11, "DD-PBE0": -0.48, "HISS": -0.51, "HSE06, relaxed": -0.14}}, "the level (−1/−2) from the conduction edge, in eV": {"sites": 8, "mean": {"r²SCAN": -0.33, "HSE06": -0.42, "DD-PBE0": -0.78, "HISS": -0.79, "HSE06, relaxed": -0.46}, "standard_deviation": {"r²SCAN": 0.38, "HSE06": 0.38, "DD-PBE0": 0.39, "HISS": 0.44, "HSE06, relaxed": 0.37}, "least": {"r²SCAN": -0.77, "HSE06": -0.83, "DD-PBE0": -1.21, "HISS": -1.33, "HSE06, relaxed": -0.86}, "most": {"r²SCAN": 0.38, "HSE06": 0.28, "DD-PBE0": -0.08, "HISS": -0.07, "HSE06, relaxed": 0.25}}, "the correlation energy U, which is the second electron's level less the first's, in eV": {"sites": 8, "mean": {"r²SCAN": 0.04, "HSE06": 0.14, "DD-PBE0": 0.15, "HISS": 0.21, "HSE06, relaxed": 0.13}, "standard_deviation": {"r²SCAN": 0.48, "HSE06": 0.43, "DD-PBE0": 0.44, "HISS": 0.49, "HSE06, relaxed": 0.43}, "least": {"r²SCAN": -0.86, "HSE06": -0.72, "DD-PBE0": -0.72, "HISS": -0.64, "HSE06, relaxed": -0.72}, "most": {"r²SCAN": 0.53, "HSE06": 0.58, "DD-PBE0": 0.61, "HISS": 0.74, "HSE06, relaxed": 0.55}}, "the formation energy at charge 0, in eV": {"sites": 8, "mean": {"r²SCAN": 0.62, "HSE06": 1.06, "DD-PBE0": 1.04, "HISS": 0.97, "HSE06, relaxed": 1.04}, "standard_deviation": {"r²SCAN": 0.46, "HSE06": 0.52, "DD-PBE0": 0.51, "HISS": 0.5, "HSE06, relaxed": 0.52}, "least": {"r²SCAN": -0.17, "HSE06": 0.11, "DD-PBE0": 0.11, "HISS": 0.08, "HSE06, relaxed": 0.11}, "most": {"r²SCAN": 1.29, "HSE06": 1.75, "DD-PBE0": 1.72, "HISS": 1.58, "HSE06, relaxed": 1.73}}, "the formation energy at charge −1, in eV": {"sites": 8, "mean": {"r²SCAN": 0.24, "HSE06": 0.5, "DD-PBE0": 0.11, "HISS": -0.04, "HSE06, relaxed": 0.45}, "standard_deviation": {"r²SCAN": 0.3, "HSE06": 0.32, "DD-PBE0": 0.31, "HISS": 0.32, "HSE06, relaxed": 0.31}, "least": {"r²SCAN": -0.32, "HSE06": -0.06, "DD-PBE0": -0.43, "HISS": -0.43, "HSE06, relaxed": -0.1}, "most": {"r²SCAN": 0.59, "HSE06": 0.87, "DD-PBE0": 0.49, "HISS": 0.4, "HSE06, relaxed": 0.83}}, "the formation energy at charge −2, in eV": {"sites": 8, "mean": {"r²SCAN": -0.09, "HSE06": 0.08, "DD-PBE0": -0.67, "HISS": -0.83, "HSE06, relaxed": -0.01}, "standard_deviation": {"r²SCAN": 0.3, "HSE06": 0.33, "DD-PBE0": 0.34, "HISS": 0.4, "HSE06, relaxed": 0.32}, "least": {"r²SCAN": -0.58, "HSE06": -0.48, "DD-PBE0": -1.22, "HISS": -1.36, "HSE06, relaxed": -0.55}, "most": {"r²SCAN": 0.41, "HSE06": 0.53, "DD-PBE0": -0.19, "HISS": -0.11, "HSE06, relaxed": 0.42}}}